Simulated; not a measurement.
{"formula": "LuVO4", "space_group": "I4_1/a", "property": "infrared spectrum", "method": {"name": "r²SCAN, from the harmonic vibrations at Γ and the Born charges", "program": "dft", "known_error": "In our tests of r²SCAN on 200 measured infrared and Raman lines of 41 crystals, half of the frequencies were within 1.6% and nine in ten within 7%, soft ones worst, but no intensity was compared with a measurement."}, "notes": ["By symmetry, the optical modes are 3Ag + 5Bg + 5Eg, seen in Raman spectra alone; 4Au + 4Eu, seen in infrared spectra alone; and 3Bu, seen in neither.", "The lines are at their harmonic, transverse frequencies. Stability away from Γ wasn't calculated. Only some are described one by one, mostly the strongest. Intensities are areas, averaged over directions and for a mole of the formula as it's written. A relative one has the largest as 100, and is null where symmetry forbids the line. Brackets give the direction of the field that is absorbed. Only the main shares of the kinetic energy are given. A line with no motion named may still stretch bonds.", "The remaining notes are on the crystal's structure and ground state.", "A real form can lie above another if it is made at high pressure or temperature. DFT can also misrank two forms, as r²SCAN puts rutile above anatase, and hcp Co above bcc.", "In our tests on thirteen oxides of pentavalent V, the gap in r²SCAN was from 13% narrower than the measured one to 30% wider, and more often wider."], "structure": {"origin_choice": 2, "cell": {"a": 4.97, "c": 10.991}, "sites": [["Lu", "4a", 0, 0.25, 0.125], ["V", "4b", 0, 0.25, 0.625], ["O", "16f", 0.1502, 0.006, 0.2938]], "relaxed_in": "r²SCAN", "starting_structure": "a calculated one from the Materials Project"}, "values": {"infrared_active_lines": 8, "strongest_line_cm-1": 744, "its_intensity_km_per_mol": 3421, "total_intensity_km_per_mol": 6205, "highest_polar_longitudinal_frequency_cm-1": 915, "lines": [{"frequency_cm-1": 114, "symmetry": "Eg", "relative_intensity": null, "raman_active": true, "kinetic_energy": "Lu 96%"}, {"frequency_cm-1": 167, "symmetry": "Eu (⊥ c)", "relative_intensity": 18, "raman_active": false, "kinetic_energy": "O 65%, Lu 28%"}, {"frequency_cm-1": 171, "symmetry": "Au (∥ c)", "relative_intensity": 4, "raman_active": false, "kinetic_energy": "V 41%, Lu 36%, O 22%", "motion": "shifts VO₄ groups"}, {"frequency_cm-1": 224, "symmetry": "Eu (⊥ c)", "relative_intensity": 5, "raman_active": false, "kinetic_energy": "O 64%, V 24%"}, {"frequency_cm-1": 265, "symmetry": "Au (∥ c)", "relative_intensity": 7, "raman_active": false, "kinetic_energy": "O 87%", "motion": "bends VO₄ groups"}, {"frequency_cm-1": 363, "symmetry": "Eu (⊥ c)", "relative_intensity": 10, "raman_active": false, "kinetic_energy": "O 86%", "motion": "bends VO₄ groups"}, {"frequency_cm-1": 493, "symmetry": "Au (∥ c)", "relative_intensity": 3, "raman_active": false, "kinetic_energy": "O 96%", "motion": "bends VO₄ groups"}, {"frequency_cm-1": 732, "symmetry": "Au (∥ c)", "relative_intensity": 35, "raman_active": false, "kinetic_energy": "O 72%, V 28%", "motion": "stretches V–O antisymmetrically"}, {"frequency_cm-1": 744, "symmetry": "Eu (⊥ c)", "relative_intensity": 100, "raman_active": false, "kinetic_energy": "O 63%, V 37%", "motion": "stretches V–O antisymmetrically"}, {"frequency_cm-1": 843, "symmetry": "Ag", "relative_intensity": null, "raman_active": true, "kinetic_energy": "O 100%", "motion": "stretches V–O symmetrically"}], "all_absorbing_lines_cm-1": [167, 171, 224, 265, 363, 493, 732, 744], "their_relative_intensities": [18, 4, 5, 7, 10, 3, 35, 100]}, "ground_state": {"method": "r²SCAN", "program": "dft", "energy_above_hull_meV_per_atom": 21, "magnetic_order": "none"}, "notes_on_the_results": {"notes": ["The Born charges, as means over directions and each element's atoms, are 4.44 for Lu, 4.51 for V and −2.24 for O.", "The remaining notes are on the crystal's structure and ground state.", "The crystal's relaxation began in space group C2/c with 12 atoms in the primitive cell, and ended within 0.03 Å of the higher symmetry of space group I4_1/a.", "The crystal lies 21 meV per atom above another structure of this formula, a measured one (COD 9013518) in space group I4_1/amd."]}, "run_times": {"this_property": ["r²SCAN DFPT Γ-point phonons, permittivity and Born charges with their ground state (12 atoms, 128 k-points): 2.1 min on 16 vCPUs (AMD EPYC)."]}}